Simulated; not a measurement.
{"formula": "Rb3NaU2S6", "space_group": "C2/m", "property": "band gap", "method": {"name": "HSE06, without phonons or spin–orbit coupling", "program": "dft", "known_error": "We have no test on such magnets, and in our tests on four magnetic dioxides of actinides HSE06 missed the measured gap by 0.3 eV on average."}, "notes": ["HSE06 with spin–orbit coupling isn't set up here for magnets.", "Spin–orbit coupling, which is left out, splits a partly filled f shell, and may change this gap markedly.", "Coordinates of k are in the reciprocal axes of the conventional cell.", "The remaining notes are on the crystal's structure and ground state.", "A partly filled 5f shell has several states in r²SCAN, and a calculation can end in one that is up to 0.1 eV per atom above the lowest, with another gap and another ranking of the magnetic orders.", "The ground state's moments on uranium are the spins alone, without the orbital moments that spin–orbit coupling brings. The real moments on uranium, and their order, may be quite different, or they may vanish.", "r²SCAN puts the filled 5f levels of uranium too high and the empty ones too low, which can close a gap, and then makes its magnetic order unreliable.", "The ground state's two gaps alone don't show whether spin–orbit coupling has inverted the bands.", "r²SCAN+rVV10 can give a metal moments that are too large, or that the real one lacks, and can choose the wrong order."], "caution": "Some of these results are doubtful; see the notes after them.", "values": {"band_gap_eV": 2.43, "gap_type": "direct", "valence_top_at": "zone-boundary point k = (0, 1, 0)", "conduction_bottom_at": "zone-boundary point k = (0, 1, 0)", "least_direct_gap_eV": 2.43, "band_gap_with_spin_orbit_eV": null}, "structure": {"cell": {"a": 7.122, "b": 12.323, "c": 7.932, "beta": 107.24}, "sites": [["Rb", "2a", 0, 0, 0], ["Rb", "4g", 0, 0.3441, 0], ["Na", "2d", 0, 0.5, 0.5], ["U", "4h", 0, 0.1673, 0.5], ["S", "4i", 0.2068, 0, 0.6915], ["S", "8j", 0.2455, 0.32, 0.697]], "relaxed_in": "r²SCAN+rVV10", "starting_structure": "a calculated one from the Alexandria database"}, "ground_state": {"method": "r²SCAN+rVV10", "program": "dft", "energy_above_hull_meV_per_atom": 0, "band_gap_eV": 0.0, "band_gap_with_spin_orbit_eV": 0.13, "magnetic_order": "ferromagnetic", "kind_of_order_is_decided_in_this_method": false}, "notes_on_the_results": {"notes": ["Both edges belong to the majority spin.", "HSE06's state is the lower of two that were found with the d or f orbitals filled differently, by 53 meV per atom.", "The structure was relaxed as a metal's, since r²SCAN+rVV10 leaves it no gap.", "The remaining notes are on the crystal's structure and ground state.", "The magnetic order is undecided, since the lowest states are too close to rank with confidence.", "The ground state's bands, in r²SCAN+rVV10, touch or overlap only slightly, and that functional can close a real gap."]}, "run_times": {"this_property": ["HSE06 single point with band energies (12 atoms, 48 k-points, bands at 7 k-points, spin-polarised): 4.6 min on 16 vCPUs (AMD EPYC).", "HSE06 single point with band energies (12 atoms, 48 k-points, bands at 7 k-points, spin-polarised): 18 min on 32 vCPUs (Intel Xeon).", "PBEsol+U single point, 2 runs (12 atoms, 8 k-points, spin-polarised): 28 to 36 s each on 4 vCPUs (Intel Xeon).", "PBEsol+U search for the lowest filling of the orbitals (12 atoms, 8 k-points, spin-polarised, light settings): 3.6 min on 4 vCPUs (Intel Xeon).", "Together these used 11 vCPU-hours."]}}